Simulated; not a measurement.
{"material": "PtTe₂ on PdSe₂", "family": "stacked monolayers of transition-metal dichalcogenides", "design": {"first": "PdSe2", "second": "PtTe2"}, "what": "The band offsets of one monolayer on another. The barrier for an electron is the second sheet's conduction edge less the first's, and for a hole the first's valence edge less the second's. Where a sheet's two faces are of different elements, the one named last faces the other sheet. A polar sheet's free structure may be given either way up. No sheet's stability was tested. Structures are Cartesian, in Å.", "method": "The programs are VASP 6.6.1 (our patched build r9) and our DFT code, both without spin polarisation. Each free sheet is relaxed in r²SCAN+rVV10 in VASP, within its structure type, after a rough relaxation in PBEsol. Its band edges against the vacuum are from HSE06 in VASP, plus a shift by spin–orbit coupling. Its r²SCAN edges, which are given for comparison, are also VASP's, without the coupling. For PdSe₂, the spin–orbit shift is from r²SCAN in VASP. For PtTe₂, the spin–orbit shift is from r²SCAN in VASP. A slightly strained common cell gives the spacing, the binding and the dipole that joining makes, which is added to the offsets. The stack is relaxed in r²SCAN+rVV10 in VASP, with no dipole correction, and then in our DFT code, with a dipole correction, to forces of 0.03 eV/Å. Its binding and dipole are from single points in r²SCAN+rVV10 in our DFT code, with a dipole correction and without spin–orbit coupling. The common cell stands for a twisted or incommensurate stack, on which the spacing and binding depend. The sheets' mixing of states and screening of each other are left out, as are excitons, and an alloy is one ordered cell. The check against measurements used only VASP, with spin–orbit shifts from r²SCAN, so the steps in our DFT code are untested against measurement.", "check_against_measurements": {"summary": "Five measured barriers for electrons, all between dichalcogenides of Mo, W or Pt, were missed by 0.07 eV on average, and the difference between two that share a sheet by 0.13 eV, against 0.29 for predicting no change. Three are differences of excitons' energies that neglect their binding, so are probably too small (Baranowski 2017, Catanzaro 2023, Zhao 2024), one is converted from a valence offset (Li 2021, with Goryca 2019's gaps), and the only one from tunnelling spectra was missed by 0.26 eV (Zhang 2025). No polar sheet, no sheet of Zr, Hf or Pd, and no gap or binding energy was checked.", "properties": {"barrier for electrons": {"bar": "missed, with only five measured junctions and four independent changes, where it asks for six of each (their error in a change was 0.13 eV, against 0.29 for predicting none)", "least_change_taken_as_resolved": "0.3 eV"}}, "failed": {"barrier for holes": "an error in a change of 1.12 eV, against a bar of 0.35 and 1.07 for predicting no change, mostly through three doubtful measurements among nine"}}, "caution": "Some of these results are doubtful; see the notes after them.", "first": {"name": "PdSe2", "formula": "PdSe2", "structure_type": "pentagons, like PdSe₂", "edges_against_the_facing_vacuum_eV": {"r2SCAN": {"valence": -5.602, "conduction": -3.962}, "HSE06": {"valence": -6.01, "conduction": -3.734}, "HSE06_with_spin_orbit_shift": {"valence": -6.001, "conduction": -3.749}}, "edges_in_this_cell's_zone": ["0.42 Å⁻¹ from Γ", "0.58 Å⁻¹ from Γ"], "gap_eV": 2.252, "least_direct_gap_eV": 2.351, "vacuum_rise_from_far_to_facing_side_eV": 0.0, "before_relaxing": {"symbols": ["Pd", "Pd", "Se", "Se", "Se", "Se"], "cell": [[5.7498, 0.0, 0.0], [0.0, 5.8793, 0.0], [0.0, 0.0, 15.3986]], "positions": [[0.0, 0.0, 7.6993], [2.8749, 2.93965, 7.6993], [2.242422, -0.67612, 7.0], [-2.242422, 0.67612, 8.3986], [0.632478, 2.26353, 7.0], [-0.632478, -2.26353, 8.3986]]}, "relaxed": {"symbols": ["Pd", "Pd", "Se", "Se", "Se", "Se"], "cell": [[5.646176, 0.0, 0.0], [0.0, 5.847984, 0.0], [0.0, 0.0, 15.520992]], "positions": [[0.0, 0.0, 7.760496], [2.823088, 2.923992, 7.760496], [2.21653, 5.15414, 7.0], [3.429645, 0.693845, 8.520992], [0.606557, 2.230148, 7.0], [5.039618, 3.617837, 8.520992]]}}, "second": {"name": "PtTe2", "formula": "PtTe2", "structure_type": "octahedra, like CdI₂", "edges_against_the_facing_vacuum_eV": {"r2SCAN": {"valence": -4.886, "conduction": -4.085}, "HSE06": {"valence": -4.987, "conduction": -3.945}, "HSE06_with_spin_orbit_shift": {"valence": -4.587, "conduction": -3.94}}, "edges_in_this_cell's_zone": ["Γ", "0.79 Å⁻¹ from Γ"], "gap_eV": 0.646, "least_direct_gap_eV": 1.376, "vacuum_rise_from_far_to_facing_side_eV": 0.0, "before_relaxing": {"symbols": ["Te", "Pt", "Te"], "cell": [[3.9182, 0.0, 0.0], [-1.9591, 3.393261, 0.0], [0.0, 0.0, 17.092035]], "positions": [[0.0, 2.262174, 7.0], [0.0, 0.0, 8.546017], [1.9591, 1.131087, 10.092035]]}, "relaxed": {"symbols": ["Te", "Pt", "Te"], "cell": [[3.96068, 0.0, 0.0], [-1.98034, 3.43005, 0.0], [0.0, 0.0, 16.809308]], "positions": [[-0.0, 2.2867, 7.0], [-0.0, 0.0, 8.404654], [1.98034, 1.14335, 9.809308]]}}, "alignment": "type I, with both carriers lowest in PtTe₂", "barriers_from_first_into_second_eV": {"electron": -0.311, "hole": -1.295}, "stack": {"principal_strains": [[0.0108, -0.0076], [0.0078, -0.0104]], "spacing_A": 3.192, "rigid_binding_meV_per_A2": 17.86, "rise_of_second_sheet_by_the_dipole_eV": -0.119, "before_relaxing": {"symbols": ["Pd", "Pd", "Se", "Se", "Se", "Se", "Pd", "Pd", "Se", "Se", "Se", "Se", "Pd", "Pd", "Se", "Se", "Se", "Se", "Pd", "Pd", "Se", "Se", "Se", "Se", "Pd", "Pd", "Se", "Se", "Se", "Se", "Pd", "Pd", "Se", "Se", "Se", "Se", "Pd", "Pd", "Se", "Se", "Se", "Se", "Pd", "Pd", "Se", "Se", "Se", "Se", "Pd", "Pd", "Se", "Se", "Se", "Se", "Te", "Pt", "Te", "Te", "Pt", "Te", "Te", "Pt", "Te", "Te", "Pt", "Te", "Te", "Pt", "Te", "Te", "Pt", "Te", "Te", "Pt", "Te", "Te", "Pt", "Te", "Te", "Pt", "Te", "Te", "Pt", "Te", "Te", "Pt", "Te", "Te", "Pt", "Te", "Te", "Pt", "Te", "Te", "Pt", "Te", "Te", "Pt", "Te", "Te", "Pt", "Te", "Te", "Pt", "Te", "Te", "Pt", "Te", "Te", "Pt", "Te", "Te", "Pt", "Te", "Te", "Pt", "Te", "Te", "Pt", "Te"], "cell": [[17.102142, 0.0, 0.0], [5.54784, 17.428989, 0.0], [0.0, 0.0, 21.7593]], "positions": [[17.000225, 11.619326, 7.760496], [14.175348, 8.714494, 7.760496], [14.807198, 6.49896, 7.0], [13.543499, 10.930028, 8.520992], [16.407243, 9.403792, 7.0], [11.943454, 8.025196, 8.520992], [17.051184, 5.809663, 7.760496], [14.226306, 2.904831, 7.760496], [14.858156, 0.689297, 7.0], [13.594457, 5.120365, 8.520992], [16.458201, 3.594129, 7.0], [11.994412, 2.215533, 8.520992], [11.299512, 11.619326, 7.760496], [8.474634, 8.714494, 7.760496], [9.106484, 6.49896, 7.0], [7.842785, 10.930028, 8.520992], [10.706529, 9.403792, 7.0], [6.24274, 8.025196, 8.520992], [11.35047, 5.809663, 7.760496], [8.525592, 2.904831, 7.760496], [9.157442, 0.689297, 7.0], [7.893743, 5.120365, 8.520992], [10.757487, 3.594129, 7.0], [6.293698, 2.215533, 8.520992], [11.401428, 0.0, 7.760496], [14.124389, 14.524157, 7.760496], [14.756239, 12.308623, 7.0], [13.492541, 16.73969, 8.520992], [16.356285, 15.213455, 7.0], [11.892495, 13.834859, 8.520992], [5.598798, 11.619326, 7.760496], [2.77392, 8.714494, 7.760496], [3.40577, 6.49896, 7.0], [19.244213, 10.930028, 8.520992], [5.005815, 9.403792, 7.0], [17.644167, 8.025196, 8.520992], [5.649756, 5.809663, 7.760496], [2.824878, 2.904831, 7.760496], [3.456728, 0.689297, 7.0], [2.193029, 5.120365, 8.520992], [5.056773, 3.594129, 7.0], [17.695126, 2.215533, 8.520992], [5.700714, 0.0, 7.760496], [8.423676, 14.524157, 7.760496], [9.055526, 12.308623, 7.0], [7.791827, 16.73969, 8.520992], [10.655571, 15.213455, 7.0], [6.191782, 13.834859, 8.520992], [0.0, 0.0, 7.760496], [19.825103, 14.524157, 7.760496], [20.456953, 12.308623, 7.0], [19.193254, 16.73969, 8.520992], [4.954857, 15.213455, 7.0], [17.593209, 13.834859, 8.520992], [17.980375, 14.166006, 14.7593], [19.346152, 16.014535, 13.354646], [17.0981, 16.278611, 11.949992], [17.496872, 10.204872, 14.7593], [18.862649, 12.053401, 13.354646], [16.614597, 12.317477, 11.949992], [17.013369, 6.243739, 14.7593], [18.379147, 8.092268, 13.354646], [16.131095, 8.356343, 11.949992], [16.529867, 2.282605, 14.7593], [17.895644, 4.131134, 13.354646], [15.647592, 4.395209, 11.949992], [14.366545, 12.581553, 14.7593], [15.732323, 14.430082, 13.354646], [13.484271, 14.694157, 11.949992], [13.883043, 8.620419, 14.7593], [15.24882, 10.468948, 13.354646], [13.000768, 10.733024, 11.949992], [13.39954, 4.659285, 14.7593], [14.765317, 6.507814, 13.354646], [12.517265, 6.77189, 11.949992], [12.916038, 0.698151, 14.7593], [14.281815, 2.54668, 13.354646], [12.033763, 2.810756, 11.949992], [11.236218, 14.958233, 14.7593], [12.601996, 16.806762, 13.354646], [10.353944, 17.070838, 11.949992], [10.752716, 10.997099, 14.7593], [12.118493, 12.845628, 13.354646], [9.870441, 13.109704, 11.949992], [10.269213, 7.035965, 14.7593], [11.634991, 8.884494, 13.354646], [9.386939, 9.14857, 11.949992], [9.785711, 3.074831, 14.7593], [11.151488, 4.923361, 13.354646], [8.903436, 5.187436, 11.949992], [14.850048, 16.542686, 14.7593], [10.667985, 0.962227, 13.354646], [8.419933, 1.226302, 11.949992], [7.622389, 13.373779, 14.7593], [8.988166, 15.222308, 13.354646], [6.740114, 15.486384, 11.949992], [7.138887, 9.412646, 14.7593], [8.504664, 11.261175, 13.354646], [6.256612, 11.52525, 11.949992], [6.655384, 5.451512, 14.7593], [8.021161, 7.300041, 13.354646], [5.773109, 7.564116, 11.949992], [6.171881, 1.490378, 14.7593], [7.537659, 3.338907, 13.354646], [5.289607, 3.602983, 11.949992], [4.00856, 11.789326, 14.7593], [5.374337, 13.637855, 13.354646], [20.228427, 13.901931, 11.949992], [3.525057, 7.828192, 14.7593], [4.890834, 9.676721, 13.354646], [19.744924, 9.940797, 11.949992], [3.041555, 3.867058, 14.7593], [4.407332, 5.715587, 13.354646], [2.15928, 5.979663, 11.949992], [8.105892, 17.334913, 14.7593], [3.923829, 1.754454, 13.354646], [1.675777, 2.018529, 11.949992], [21.594204, 15.75046, 14.7593], [0.31, 0.17, 13.354646], [15.16409, 0.434076, 11.949992]]}, "relaxed": {"symbols": ["Pd", "Pd", "Se", "Se", "Se", "Se", "Pd", "Pd", "Se", "Se", "Se", "Se", "Pd", "Pd", "Se", "Se", "Se", "Se", "Pd", "Pd", "Se", "Se", "Se", "Se", "Pd", "Pd", "Se", "Se", "Se", "Se", "Pd", "Pd", "Se", "Se", "Se", "Se", "Pd", "Pd", "Se", "Se", "Se", "Se", "Pd", "Pd", "Se", "Se", "Se", "Se", "Pd", "Pd", "Se", "Se", "Se", "Se", "Te", "Pt", "Te", "Te", "Pt", "Te", "Te", "Pt", "Te", "Te", "Pt", "Te", "Te", "Pt", "Te", "Te", "Pt", "Te", "Te", "Pt", "Te", "Te", "Pt", "Te", "Te", "Pt", "Te", "Te", "Pt", "Te", "Te", "Pt", "Te", "Te", "Pt", "Te", "Te", "Pt", "Te", "Te", "Pt", "Te", "Te", "Pt", "Te", "Te", "Pt", "Te", "Te", "Pt", "Te", "Te", "Pt", "Te", "Te", "Pt", "Te", "Te", "Pt", "Te", "Te", "Pt", "Te", "Te", "Pt", "Te"], "cell": [[17.102142, 0.0, 0.0], [5.54784, 17.428989, 0.0], [0.0, 0.0, 21.790484]], "positions": [[16.799868, 11.591712, 7.800854], [13.99158, 8.704027, 8.129565], [14.578694, 6.475961, 7.379332], [13.430531, 11.010044, 8.685684], [16.151126, 9.347059, 7.162566], [11.760948, 8.038732, 8.938503], [16.853652, 5.791322, 7.950327], [14.026803, 2.862687, 8.010351], [14.751775, 0.665711, 7.250341], [13.385704, 5.038628, 8.871673], [16.222117, 3.574376, 7.215412], [11.762591, 2.14736, 8.600315], [11.134748, 11.610303, 8.022816], [8.288158, 8.693111, 7.990937], [8.974114, 6.486411, 7.295033], [7.627356, 10.908242, 8.666092], [10.550656, 9.363637, 7.331121], [5.985277, 8.040937, 8.521723], [11.157584, 5.794512, 8.163295], [8.335932, 2.894969, 7.902249], [8.980532, 0.708558, 7.036633], [7.603552, 5.092867, 8.66185], [10.55348, 3.648206, 7.196074], [6.110581, 2.189768, 8.610087], [16.741537, 17.393748, 7.784502], [13.967067, 14.5014, 7.750967], [14.5766, 12.269046, 6.982751], [13.33985, 16.714696, 8.53418], [16.180195, 15.183136, 6.966093], [11.77777, 13.857154, 8.632801], [5.403805, 11.598103, 7.869425], [2.60988, 8.706886, 7.733706], [3.231186, 6.483955, 6.961083], [19.044466, 10.919668, 8.515599], [4.824063, 9.423386, 6.947259], [17.537527, 8.024422, 8.594151], [5.430819, 5.78663, 7.797329], [2.645505, 2.876544, 7.897305], [3.253577, 0.626039, 7.220153], [2.033693, 5.125615, 8.517532], [4.850029, 3.538642, 7.079946], [17.527645, 2.272118, 8.763348], [11.057548, 17.392426, 7.921489], [8.241798, 14.487994, 8.083013], [8.919461, 12.306384, 7.231685], [7.641461, 16.731646, 8.870458], [10.410249, 15.18426, 7.192767], [6.005261, 13.754835, 8.781129], [22.48077, 17.425996, 8.160495], [19.644322, 14.516472, 7.975324], [20.305911, 12.353215, 7.092732], [18.93877, 16.732387, 8.666017], [4.795877, 15.224646, 7.341213], [17.363248, 13.826321, 8.543111], [18.137135, 14.209579, 14.54149], [19.489397, 16.033089, 13.10754], [17.21455, 16.292606, 11.707857], [17.64998, 10.283058, 14.716603], [19.004257, 12.055555, 13.211302], [16.732265, 12.245386, 11.803797], [17.206238, 6.220739, 14.780258], [18.525251, 8.109687, 13.391276], [16.25249, 8.343316, 11.979211], [16.718535, 2.264897, 14.66047], [18.069963, 4.142035, 13.300708], [15.813959, 4.459541, 11.90452], [14.503593, 12.659473, 14.611388], [15.878677, 14.429521, 13.128888], [13.624723, 14.657748, 11.711432], [14.058925, 8.647932, 14.803673], [15.38018, 10.475984, 13.317896], [13.090402, 10.650362, 11.943139], [13.60899, 4.613477, 14.7821], [14.93348, 6.512001, 13.401468], [12.666838, 6.803641, 12.038673], [13.076367, 0.677136, 14.563401], [14.461769, 2.565561, 13.255821], [12.208244, 2.912874, 11.89873], [11.397316, 15.013995, 14.511568], [12.762557, 16.820863, 13.078441], [10.487792, 17.094703, 11.689108], [10.895048, 11.08968, 14.706493], [12.245193, 12.860105, 13.184143], [9.961604, 13.059248, 11.774712], [10.424746, 7.031276, 14.8459], [11.767765, 8.890814, 13.426416], [9.531624, 9.131445, 11.959236], [9.943229, 3.022352, 14.661324], [11.32711, 4.937695, 13.401005], [9.119377, 5.24944, 11.944303], [15.006212, 16.548472, 14.504225], [10.823488, 0.98433, 13.151679], [8.568507, 1.304167, 11.721829], [7.772573, 13.445325, 14.608757], [9.130366, 15.239146, 13.123617], [6.829483, 15.4925, 11.796532], [7.308957, 9.448096, 14.767993], [8.635325, 11.275124, 13.288417], [6.359078, 11.487576, 11.899416], [6.850882, 5.415169, 14.756224], [8.189806, 7.306622, 13.390813], [5.932163, 7.548823, 12.001295], [6.372103, 1.458933, 14.557637], [7.708539, 3.362735, 13.232418], [5.426836, 3.708117, 11.864919], [4.13751, 11.838649, 14.667065], [5.492922, 13.650948, 13.216737], [20.358213, 13.87513, 11.741048], [3.684133, 7.852338, 14.808478], [5.037456, 9.675146, 13.359532], [19.894756, 9.880076, 11.920444], [3.229396, 3.803713, 14.703103], [4.569061, 5.726608, 13.394165], [2.321607, 6.039046, 11.982109], [8.296475, 17.335716, 14.563048], [4.105094, 1.763639, 13.182204], [1.838881, 2.063367, 11.82897], [21.716976, 15.79092, 14.565551], [0.465743, 0.193934, 13.189523], [15.324179, 0.490207, 11.75364]]}}, "notes_on_the_results": {"warnings": ["In this cell PdSe₂ ripples by 0.4 Å from crest to trough, in r²SCAN+rVV10. The spacing is between the faces' mean heights, and the binding is against the sheets held in that shape.", "In this cell PtTe₂ ripples by 0.3 Å from crest to trough, in r²SCAN+rVV10. The spacing is between the faces' mean heights, and the binding is against the sheets held in that shape."]}, "run_times": ["relaxation in r²SCAN+rVV10, in our DFT code (120 atoms): 434 s on 32 vCPUs (AMD EPYC).", "single point in r²SCAN+rVV10, in our DFT code (120 atoms): 94 s on 32 vCPUs (AMD EPYC).", "single point in r²SCAN+rVV10, in our DFT code, 2 runs (54 to 66 atoms): 63 to 100 s each on 16 vCPUs (AMD EPYC)."]}